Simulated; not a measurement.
{"formula": "TlPbNdBr6", "space_group": "P-31c", "property": "effective masses", "method": {"name": "r²SCAN+rVV10 without spin–orbit coupling or phonons, as the bare bands' conductivity masses, averaged over each edge's carriers at 300 K", "program": "Our DFT code and BoltzTraP2 26.3.1", "known_error": "Without spin–orbit coupling, masses in compounds of Tl, Pb, Bi, Po or At can be far off, and in our tests on two lead chalcogenides were about four times the measured ones or more."}, "notes": ["A carrier's mass is the harmonic mean over directions.", "The distance to the next band is the least at one k-point, among the states within 0.1 eV of the edge.", "Spin–orbit coupling on its heavy atoms can change the masses markedly.", "Real 4f levels, which are left out, can lie within the gap, and then take the place of a band edge.", "The remaining notes are on the crystal's structure and ground state.", "Nd is calculated as trivalent, with its 4f electrons held in the core, so their moment and levels are left out. Its PAW file is pslibrary's, regenerated with an added f projector that was set by agreement with VASP.", "The gap in r²SCAN+rVV10 is usually too narrow, but the 4f levels that are left out, above all Pr's and Tb's, can really lie inside a wide gap, and make the real one narrower still.", "With spin–orbit coupling a gap in r²SCAN+rVV10 is usually too narrow, so it needn't be nearer the real one than the gap without.", "The ground state's values with spin–orbit coupling are our DFT code's without it, plus the changes that VASP finds in r²SCAN, since our DFT code can't add it with our PAW files that hold 4f electrons in the core."], "caution": "The crystal's structure or ground state is in some doubt; see the notes after the results.", "values": {"electron_mass_mₑ": 2.7, "electron_masses_by_direction_mₑ": {"in the ab plane": 3.8, "along c": 1.8}, "electron_density_of_states_mass_mₑ": 5.2, "effective_density_of_conduction_states_at_300_K_per_cm3": 3e+20, "conduction_bottom_at": "M", "distance_to_the_next_conduction_band_eV": 0.0, "hole_mass_mₑ": 1.0, "hole_masses_by_direction_mₑ": {"in the ab plane": 0.89, "along c": 1.3}, "hole_density_of_states_mass_mₑ": 0.96, "effective_density_of_valence_states_at_300_K_per_cm3": 2.4e+19, "valence_top_at": "Γ", "distance_to_the_next_valence_band_eV": 0.15}, "structure": {"cell": {"a": 7.655, "c": 13.484}, "sites": [["Tl", "2b", 0, 0, 0], ["Pb", "2c", "1/3", "2/3", 0.25], ["Nd", "2d", "2/3", "1/3", 0.25], ["Br", "12i", 0.0121, 0.3714, 0.6261]], "relaxed_in": "r²SCAN+rVV10", "starting_structure": "a calculated one from the Alexandria database"}, "ground_state": {"method": "r²SCAN+rVV10", "program": "our DFT code", "energy_above_hull_meV_per_atom": 68, "magnetic_order_without_4f_moments": "none"}, "notes_on_the_results": {"notes": ["The remaining notes are on the crystal's structure and ground state.", "The ground state's band edges weren't searched for again with spin–orbit coupling, so its gap with that may be too wide."]}, "run_times": {"this_property": ["Our DFT code, r²SCAN+rVV10 single point with band energies, 6 runs (18 atoms, 18 k-points): from 4 s (bands at 12 k-points) to 59 s (bands at 320 k-points) on 16 vCPUs, summing to 3.4 min.", "BoltzTraP2, band interpolation and Boltzmann transport (18 atoms, 11 bands, 385 irreducible k-points): 8 s on 4 vCPUs (AMD EPYC).", "Together these used 54 vCPU-minutes."]}}